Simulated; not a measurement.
{"title": "The resistivity that dilute Ni adds to TiSi2 (C49)", "method": "Plane-wave PAW DFT in our DFT code, at 570 eV with a Fermi–Dirac smearing of 0.1 eV. In a small cell of 72 sites, r²SCAN relaxed each defect from one or more shaken starts with no symmetry, and the lowest end was searched for lower electronic and magnetic states in each functional but LAK, which is run without spin, and only where r²SCAN finds no moment. A moment that gains under 0.01 eV is dropped. That form, and up to two within 0.2 eV of it, were then relaxed with their symmetry held in a large cell of 216 sites at the crystal's own lattice, which chose between them. The resistivity is that of a lone defect in the infinite metal, to all orders in the large cell's self-consistent potential (on 3×3×3 k-points), and is averaged over its equivalent sites and orientations. One at.% is one defect for each 100 of the crystal's atoms. PBEsol, RPBE and LAK take the same structure, scaled to their own volume of the crystal. It's the cold, dilute limit, with no phonons, clusters or Kondo effect, and with no spin–orbit coupling unless that is named.", "our tests": "In our r²SCAN tests on about ten symmetric defects in six good metals, a denser mesh or a smearing of 0.04 eV changed the resistivity by at most 2%, and a cell of half the size by at most 4% (or 5% for one very weak scatterer). On 28 impurities' places, about twice as many fresh starts of the same kinds found nothing lower by more than about 0.01 eV, but other kinds of start often did. The functionals' spread is no bound on the error. Where H, B, C, N, O, F, P, S, Cl or Ar stands for a host atom, it was also searched from farther off that site. That found a lower form or pair at about one site in five, as their records say. Other guests had that search only in a few roomy hosts. About 600 of the searched sites also had a wider search in VASP, which led to a still lower form or pair at about 4% of them, so some of the rest probably have one too.", "lab check": "This method passed its lab check on elemental metals. The main method differed from the measured residual resistivities of 67 solutes and vacancies, in 12 elemental metals, by 30% on average, where our limit for passing is 35%. The 6 vacancies were off by a factor of 1.6 on average (5 too high), and the 12 solutes in cobalt by a factor of 1.6 on average (11 too low). The worst was a magnetic solute, too low by a factor of 4.9 in r²SCAN, but within a quarter in three other functionals. The main method differed from 6 less certain values, among them Ru's only two, by a factor of 2.3 on average. We found no measurement for Rh, Ir or a compound.", "host": {"formula": "TiSi2", "structure": "C49", "space group": "Cmcm (63)", "a, b and c in r²SCAN, Å": [3.528, 13.514, 3.565]}, "defects": [{"defect": "Ni bound to a vacancy on the Ti site", "the added resistivity in the dilute limit, in µΩ·cm per at.%, as a mean over directions": {"r²SCAN": 102.0, "PBEsol": 95.7, "RPBE": 105.0, "LAK": 103.0}, "the methods' range, as % of their mean": 9, "that resistivity along each axis, in r²SCAN": {"a": 80.2, "b": 175.0, "c": 50.8}, "that resistivity from the small cell, in r²SCAN": {"relaxed": 106.0, "with the host's atoms left on their sites": 110.0}, "the relaxed defect, in r²SCAN": {"nearest atoms' distances from it, Å (and those of their sites in the perfect crystal)": ["1 Si at 2.17 (1.95)", "2 Si at 2.33 (2.39)", "2 Si at 2.39 (2.41)", "1 Si at 2.68 (2.81)"], "largest move of a host atom, Å": 0.22, "distance from the site's middle, Å": 0.72, "swelling of the crystal at a fixed number of sites, Å³, from the stress": 0.4, "Bader charge, e": -0.53, "host atoms' median Bader charges, e": {"Ti": 1.25}}, "search": {"starts": 1}}, {"defect": "Ni on the Si site 4c (number 1)", "the added resistivity in the dilute limit, in µΩ·cm per at.%, as a mean over directions": {"r²SCAN": 45.2, "PBEsol": 42.3, "RPBE": 47.5, "LAK": 46.4}, "the methods' range, as % of their mean": 11, "that resistivity along each axis, in r²SCAN": {"a": 34.6, "b": 72.7, "c": 28.3}, "that resistivity from the small cell, in r²SCAN": {"relaxed": 49.3, "with the host's atoms left on their sites": 57.1}, "the relaxed defect, in r²SCAN": {"nearest atoms' distances from it, Å (and those of their sites in the perfect crystal)": ["2 Si at 2.24 (2.44)", "4 Ti at 2.62 (2.56)"], "largest move of a host atom, Å": 0.21, "distance from the site's middle, Å": 0.09, "swelling of the crystal at a fixed number of sites, Å³, from the stress": -0.5, "Bader charge, e": -0.79, "host atoms' median Bader charges, e": {"Ti": 1.25}}, "search": {"starts": 1}}, {"defect": "Ni on the Si site 4c (number 2)", "the added resistivity in the dilute limit, in µΩ·cm per at.%, as a mean over directions": {"r²SCAN": 45.8, "PBEsol": 42.5, "RPBE": 48.3, "LAK": 47.1}, "the methods' range, as % of their mean": 13, "that resistivity along each axis, in r²SCAN": {"a": 23.7, "b": 90.0, "c": 23.5}, "that resistivity from the small cell, in r²SCAN": {"relaxed": 49.1, "with the host's atoms left on their sites": 72.4}, "the relaxed defect, in r²SCAN": {"nearest atoms' distances from it, Å (and those of their sites in the perfect crystal)": ["4 Si at 2.38 (2.51)", "2 Ti at 2.69 (2.60)", "2 Ti at 2.78 (2.72)", "2 Si at 2.87 (3.06)"], "largest move of a host atom, Å": 0.19, "distance from the site's middle, Å": 0.09, "swelling of the crystal at a fixed number of sites, Å³, from the stress": -4.1, "Bader charge, e": -0.54, "host atoms' median Bader charges, e": {"Ti": 1.25}}, "search": {"starts": 1}}], "where it sits": {"about": "Each place's energy over the lowest one's, in eV, with any host atom that it replaces returned to the crystal. Vibrations are left out, and this doesn't say how much dissolves. The energies depend on the host's chemical potentials, and are given at the two outer bounds, where one of its own point defects costs nothing. A compound that forms a second phase first can stop an eV or more short of either. A functional is left out if those defects lack it, or if in it they would form by themselves. A place that is lowest at both bounds is lowest at any composition, and otherwise these don't settle it.", "at the bound that is rich in Ti": {"bound to a vacancy on the Ti site": {"r²SCAN": 3.26, "PBEsol": 3.42, "RPBE": 3.03}, "on the Si site 4c (number 1)": {"r²SCAN": 0.44, "PBEsol": 0.59, "RPBE": 0.43}, "on the Si site 4c (number 2)": {"r²SCAN": 0.0, "PBEsol": 0.0, "RPBE": 0.0}}, "at the bound that is rich in Si": {"bound to a vacancy on the Ti site": {"r²SCAN": 0.0, "PBEsol": 0.0, "RPBE": 0.0}, "on the Si site 4c (number 1)": {"r²SCAN": 0.83, "PBEsol": 0.96, "RPBE": 0.69}, "on the Si site 4c (number 2)": {"r²SCAN": 0.39, "PBEsol": 0.37, "RPBE": 0.25}}, "halfway between those": {"bound to a vacancy on the Ti site": {"r²SCAN": 1.43, "PBEsol": 1.53, "RPBE": 1.39}, "on the Si site 4c (number 1)": {"r²SCAN": 0.44, "PBEsol": 0.59, "RPBE": 0.43}, "on the Si site 4c (number 2)": {"r²SCAN": 0.0, "PBEsol": 0.0, "RPBE": 0.0}}}, "series": ["The resistivity of Ni in place of an atom in conductors for wiring", "The resistivity of foreign atoms on the Ti site of TiSi2 (C49)", "The resistivity of foreign atoms on the Si site 4c (number 1) of TiSi2 (C49)", "The resistivity of foreign atoms on the Si site 4c (number 2) of TiSi2 (C49)"], "structures, in r²SCAN": {"crystal": {"primitive vectors, Å": [[3.5275, 0.0, 0.0], [0.0, 0.0, 3.5654], [1.7638, -6.7569, 0.0]], "atoms, Å": ["Ti 1.7638 -5.3624 2.6741", "Ti 3.5275 -1.3945 0.8914", "Si 1.7638 -0.7882 2.6741", "Si 3.5275 -5.9687 0.8914", "Si 3.5275 -3.374 2.6741", "Si 1.7638 -3.3829 0.8914"], "supercell, in primitive vectors": [[-3, -3, 0], [3, -3, 0], [2, 0, 2]]}, "Ni bound to a vacancy on the Ti site": {"place in the crystal, Å": [1.764, -5.362, 2.674], "nearest atoms, from there": ["Ni 0 0.448 0.569", "Si 1.664 -0.548 -1.749", "Si -1.664 -0.548 -1.749", "Si 0 1.84 -1.718", "Si 1.728 -0.569 1.754", "Si -1.728 -0.569 1.754", "Si 1.757 1.975 0.042", "Si -1.757 1.975 0.042", "Si -1.739 -2.145 -0.029", "Si 1.739 -2.145 -0.029", "Si 0 2.136 1.933", "Ti 0 -2.79 1.778", "Ti 0 -2.801 -1.815", "Ti 3.525 -0.005 -0.008", "Ti -3.525 -0.005 -0.008", "Ti 0 0.027 3.586", "Ti 0 -0.006 -3.599", "Si 3.511 1.963 -1.773", "Si -3.511 1.963 -1.773", "Si 3.534 1.977 1.786", "Si -3.534 1.977 1.786", "Si -1.757 1.981 -3.569", "Si 1.757 1.981 -3.569", "Si 1.788 2.001 3.6", "Si -1.788 2.001 3.6", "Si -1.757 -2.148 3.547", "Si 1.757 -2.148 3.547"]}, "Ni on the Si site 4c (number 1)": {"place in the crystal, Å": [1.764, -0.788, 2.674], "nearest atoms, from there": ["Ni 0 -0.09 0", "Si 0 1.393 -1.682", "Si 0 1.393 1.682", "Ti 1.804 -0.601 1.829", "Ti 1.804 -0.601 -1.829", "Ti -1.804 -0.601 -1.829", "Ti -1.804 -0.601 1.829", "Ti -1.797 2.188 0", "Ti 1.797 2.188 0", "Si 1.734 -2.506 0", "Si -1.734 -2.506 0", "Si 0 -2.534 1.762", "Si 0 -2.534 -1.762", "Si 3.503 0.002 0", "Si -3.503 0.002 0", "Si 0 0.005 3.577", "Si 0 0.005 -3.577", "Si 0 4.133 0", "Si 3.533 1.571 -1.788", "Si 3.533 1.571 1.788", "Si -3.533 1.571 1.788", "Si -3.533 1.571 -1.788", "Ti -1.753 2.171 3.553", "Ti 1.753 2.171 -3.553", "Ti 1.753 2.171 3.553", "Ti -1.753 2.171 -3.553", "Ti 0 -4.561 0"]}, "Ni on the Si site 4c (number 2)": {"place in the crystal, Å": [3.528, -3.374, 2.674], "nearest atoms, from there": ["Ni 0 0.087 0", "Si 1.671 -0.011 -1.693", "Si 1.671 -0.011 1.693", "Si -1.671 -0.011 1.693", "Si -1.671 -0.011 -1.693", "Ti 1.808 -2.025 0", "Ti -1.808 -2.025 0", "Ti 0 2.023 1.864", "Ti 0 2.023 -1.864", "Si 1.697 2.404 0", "Si -1.697 2.404 0", "Si 0 -2.467 1.761", "Si 0 -2.467 -1.761", "Si 3.522 -0.01 0", "Si -3.522 -0.01 0", "Si 0 0.006 3.571", "Si 0 0.006 -3.571", "Si 0 -4.098 0", "Ti 3.531 1.978 -1.78", "Ti 3.531 1.978 1.78", "Ti -3.531 1.978 -1.78", "Ti -3.531 1.978 1.78", "Ti 1.766 -1.99 3.574", "Ti -1.766 -1.99 3.574", "Ti -1.766 -1.99 -3.574", "Ti 1.766 -1.99 -3.574"]}}, "run_times": ["r²SCAN relaxation of the perfect crystal in our DFT code (6 atoms): 19 s on 8 vCPUs (AMD EPYC).", "r²SCAN relaxations from several starts, without symmetry, in our DFT code, 3 runs (72 atoms): 412 to 706 s each on 16 vCPUs (AMD EPYC, Intel Xeon 6975P-C).", "r²SCAN search for lower electronic states in our DFT code, 3 runs (72 atoms): 459 to 720 s each on 16 vCPUs (AMD EPYC, Intel Xeon, Intel Xeon 6975P-C).", "PBEsol stresses of the perfect crystal, for its volume, in our DFT code (6 atoms): 44 s on 8 vCPUs (AMD EPYC).", "PBEsol search for lower electronic states in our DFT code, 3 runs (72 atoms): 269 to 283 s each on 16 vCPUs (AMD EPYC 9755, Intel Xeon 6975P-C).", "RPBE stresses of the perfect crystal, for its volume, in our DFT code (6 atoms): 44 s on 8 vCPUs (AMD EPYC).", "RPBE search for lower electronic states in our DFT code, 3 runs (72 atoms): 199 to 780 s each on 16 vCPUs (AMD EPYC, Intel Xeon).", "r²SCAN relaxation in our DFT code, 3 runs (216 atoms): 416 to 722 s each on 16 vCPUs (AMD EPYC, Intel Xeon, Intel Xeon 6975P-C).", "r²SCAN residual resistivity in our DFT code, 9 runs (72 to 216 atoms): 280 to 906 s each on 16 vCPUs (AMD EPYC, Intel Xeon, Intel Xeon 6975P-C).", "PBEsol residual resistivity in our DFT code, 3 runs (216 atoms): 536 to 789 s each on 16 vCPUs (AMD EPYC, Intel Xeon 6975P-C).", "RPBE residual resistivity in our DFT code, in which at least one calculation stopped for want of memory: 516 s on 16 vCPUs (Intel Xeon).", "RPBE residual resistivity in our DFT code (216 atoms): 28 s on one H100.", "LAK stresses of the perfect crystal, for its volume, in our DFT code (6 atoms): 48 s on 8 vCPUs (AMD EPYC).", "LAK residual resistivity in our DFT code, 3 runs (216 atoms): 643 to 798 s each on 16 vCPUs (Intel Xeon, Intel Xeon 6975P-C).", "r²SCAN single point on the perfect supercell in our DFT code, 2 runs (72 to 216 atoms): 15 to 43 s each on 16 vCPUs (AMD EPYC).", "PBEsol single point on the perfect supercell in our DFT code (216 atoms): 36 s on 16 vCPUs (AMD EPYC).", "RPBE single point on the perfect supercell in our DFT code (216 atoms): 34 s on 16 vCPUs (AMD EPYC).", "r²SCAN stresses of the perfect crystal, for its volume, in our DFT code (6 atoms): 57 s on 8 vCPUs (AMD EPYC).", "RPBE residual resistivity in our DFT code, 2 runs (216 atoms): 681 to 1,031 s each on 16 vCPUs (AMD EPYC 9755, Intel Xeon Platinum 8488C)."]}